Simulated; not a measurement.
{"formula": "Ba3InSn8", "space_group": "P3m1", "property": "plasma frequency and Fermi velocity", "method": {"name": "r²SCAN", "program": "The DFT code and BoltzTraP2 26.3.1", "known_error": "In our tests on 28 metals, its plasma frequencies missed the measured ones by 13% in the median and were mostly too high, most of all in the magnets Fe and FeSn, at 1.7 and 2.6 times the measured."}, "notes": ["BoltzTraP2 interpolated the bands from 1320 irreducible k-points. The sums over the Fermi surface are at 300 K, without spin–orbit coupling. The plasma frequency is Drude's, unscreened. All electrons are taken to have one mean free path λ, which isn't calculated. Correlations that make electrons heavier are left out.", "The remaining notes are on the crystal's structure and ground state.", "r²SCAN puts grey tin, the reference for Sn, about 0.1 eV per atom too far below white tin, the metal (against the real difference in Mehl et al., arXiv:2010.07168). So a metal's formation energy can be about 0.1 eV too high for each Sn atom, as our fit to measured intermetallics also finds, with a wide scatter. That changes its energy above the hull only where elemental Sn is a competing phase."], "caution": "The crystal's structure or ground state is in some doubt; see the notes after the results.", "structure": {"cell": {"a": 6.482, "c": 10.514}, "sites": [["Ba", "1a", 0, 0, 0], ["Ba", "1a", 0, 0, 0.3731], ["Ba", "1b", "1/3", "2/3", 0.5301], ["In", "1b", "1/3", "2/3", 0.9437], ["Sn", "1c", "2/3", "1/3", 0.4491], ["Sn", "1c", "2/3", "1/3", 0.912], ["Sn", "3d", 0.5048, 0.4952, 0.1966], ["Sn", "3d", 0.8457, 0.1543, 0.6917]], "relaxed_in": "r²SCAN", "starting_structure": "a calculated one from the Alexandria database"}, "values": {"plasma_frequency_eV": 2.29, "rms_fermi_velocity_1e5_m_per_s": 4.63, "resistivity_times_mean_free_path_1e-16_ohm_m2": 48.6, "lowest_plasma_frequency_eV": 2.1, "highest_plasma_frequency_eV": 2.63, "resistivity_times_mean_free_path_along_best_axis_1e-16_ohm_m2": 39.2, "resistivity_times_mean_free_path_along_worst_axis_1e-16_ohm_m2": 55.3}, "ground_state": {"method": "r²SCAN", "program": "dft", "energy_above_hull_meV_per_atom": 134, "magnetic_order": "none"}, "notes_on_the_results": {"notes": ["The plasma frequency is 2.10 eV in the ab plane and 2.63 along c, with a root mean square of 2.29. On their own k-mesh, these sums have 0.30 states per eV and atom at the Fermi level.", "The resistivity times λ is 55.3 × 10⁻¹⁶ Ω m² in the ab plane and 39.2 along c, with a harmonic mean of 48.6.", "The remaining notes are on the crystal's structure and ground state.", "The crystal's relaxation moved far from the starting structure."]}, "run_times": {"this_property": ["r²SCAN single point with band energies, 9 runs (12 atoms, 144 k-points): from 21 s (bands at 31 k-points) to 2.2 min (bands at 320 k-points) on 16 vCPUs, summing to 10 min.", "BoltzTraP2, band interpolation and Boltzmann transport, 5 runs (12 atoms): from 2 s (5 bands, 31 irreducible k-points) to 9 s (6 bands, 1,320 irreducible k-points) on 4 vCPUs (AMD EPYC), summing to 20 s.", "Together these used 2.8 vCPU-hours."]}}